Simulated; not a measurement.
{"formula": "Cr2GeTe6", "space_group": "P-31m", "property": "magnetic ground state among collinear orders", "method": {"name": "r²SCAN+rVV10", "program": "dft", "known_error": "On metals of V to Ni other than oxides and halides in our tests, it told rightly whether a magnet has a net moment or is an antiferromagnet in 82 of 96, made strong magnets' net moments 14% too large on average, and gave moments to 13 of 22 that have no magnetic order. Its competing phases and elements may have used any of our builds. Put on one zero, their energies agreed within 0.13 meV per atom in nine of ten, but about one magnetic run in fifty ended in another state."}, "notes": ["The moments are spins alone, and a site's is that within a sphere whose radius is about 0.4 of its atom's shortest bond.", "The values with spin–orbit coupling rest on a further run, with no atom moved and the spins started along c. All the others leave it out.", "Plain r²SCAN's moments in the antiferromagnetic metals that we tested were about right where the measured ones are large, but 1 to 2 μB too high where those are about 2 μB or less. Plain r²SCAN also gives moments, small or large, to many metals that have no magnetic order."], "caution": "Some of these results are doubtful; see the notes after them.", "structure": {"cell": {"a": 7.002, "c": 5.579}, "sites": [["Cr", "2c", "1/3", "2/3", 0], ["Ge", "1a", 0, 0, 0], ["Te", "6k", 0.3508, 0, 0.2643]], "relaxed_in": "r²SCAN+rVV10", "starting_structure": "a calculated one from the Alexandria database"}, "values": {"magnetic_order": "antiferromagnetic", "kind_of_order_is_decided_in_this_method": true, "net_moment_μB_per_formula_unit": 0.0, "site_moments_μB": {"Cr": [3.08, -3.08], "Ge": [0.07, -0.07], "Te": [0.16, -0.16]}, "with_spin_orbit": {"sizes_of_spin_moments_μB": {"Cr": 3.08, "Te": 0.16}}, "without_it_on_the_same_k_points": {"sizes_of_spin_moments_μB": {"Cr": 3.08, "Te": 0.17}}, "list_of_orders": [{"order": "the ground state's order (spins opposed in none of the Cr–Cr pairs at 4.00 Å and all at 5.70 Å)", "energy_meV_per_magnetic_atom": -52}, {"order": "parallel spins", "energy_meV_per_magnetic_atom": 0}, {"order": "spins opposed in 1/3 of the Cr–Cr pairs at 4.00 Å and none at 5.70 Å", "energy_meV_per_magnetic_atom": 1.5}, {"order": "spins opposed in 1/3 of the Cr–Cr pairs at 4.00 Å and all at 5.70 Å", "energy_meV_per_magnetic_atom": 23}, {"order": "spins opposed in all of the Cr–Cr pairs at 4.00 Å and all at 5.70 Å", "energy_meV_per_magnetic_atom": 75}]}, "ground_state": {"method": "r²SCAN+rVV10", "program": "dft", "energy_above_hull_meV_per_atom": 62}, "notes_on_the_results": {"notes": ["By their coarse meshes of k-points, the list's energies can be several meV off.", "Spins are parallel out to 4.04 Å, and opposed in all of the Cr–Cr pairs at 5.58 Å and in all at 6.89 Å. The spins form alternating (001) layers, 5.6 Å apart.", "This is the lowest state found from 13 collinear starts. The list's distances and energies, per Cr, are from rougher runs with fewer k-points, on the structure relaxed from parallel spins. With the two compared states relaxed and with the full k-points, this state lies 61 meV per Cr below parallel spins. The list leaves out further states, from +32 up.", "The Cr ions lie on a symmetry axis and, by a rough count from the net moment, may have their d level partly filled. Uniform strains that split it led to no clearly lower state, but no run started from a Jahn–Teller distortion that alternates from ion to ion. So r²SCAN+rVV10 could have missed a gap that needs such a distortion, or an order of the orbitals or charges."]}}